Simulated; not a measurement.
{"formula": "Sc6ZnGa5", "space_group": "Cmmm", "property": "optical response and colour of a metal", "method": {"name": "r²SCAN", "program": "dft", "known_error": "In our tests on 21 metals, its reflectance near 633 nm missed the measured one by 4 percentage points in the median, but by 19 to 28 in copper, TiN and AuAl₂, and in an earlier test by 38 in VN."}, "notes": ["The spectrum is that of independent particles, without local fields or spin–orbit coupling. The free electrons' damping isn't calculated, but taken as 0.1 eV. The transitions between bands are smeared by 0.1 eV, and their lifetimes, which would smooth peaks and dips, are left out.", "A reflectance is a flat surface's at normal incidence, and the colour is that of its mirror reflection in daylight. They and ε are means over polarisations. The film is free-standing and has that mean ε, and the sunlight is AM1.5G. The sphere is far smaller than the wavelength, and a value for a range is a mean over photon energy.", "The lowest plasmon is taken as the first energy at which ε₁ rises through zero with an ε₂ under 2, or under 5 if that zero is sharp. The strongest peak of energy loss can lie far higher. Over 8 eV ε₁ often grazes zero, so the plasmon can be many eV wide, and another zero could have counted. Its energy hasn't been tested against measurement."], "values": {"unscreened_plasma_energy_of_free_electrons_eV": 3.3, "least_unscreened_plasma_energy_over_polarisations_eV": 3.06, "polarisation_of_plasmon_and_onset": "along c", "lowest_plasmon_eV": 14.2, "interband_onset_eV": null, "reflectance_percent": {"450 nm": 54, "550 nm": 58, "633 nm": 59, "650 nm": 59}, "permittivity_at_633_nm": {"ε1": 0.26, "ε2": 28}, "interband_ε2": {"0.5 eV": 7.3, "0.75 eV": 13, "1 eV": 16, "1.25 eV": 36, "1.5 eV": 39, "2 eV": 27, "3 eV": 16, "5 eV": 8.3}, "colour_CIELAB": {"L*": 80, "a*": 0, "b*": 3, "C*": 3}, "sunlight_absorbed_by_an_opaque_piece_percent": 43, "daylight_through_a_10_nm_film_percent": 19, "width_of_hyperbolic_range_eV": 0.0, "absorption_of_a_small_sphere_in_water_um2_per_um3": {"400 to 700 nm": 13, "700 to 1350 nm": 3.0}, "mean_interband_ε2_from_800_to_2500_nm": 23}, "structure": {"cell": {"a": 4.72, "b": 14.178, "c": 6.65}, "sites": [["Sc", "4k", 0, 0, 0.2509], ["Sc", "8n", 0, 0.3329, 0.2485], ["Zn", "2b", 0.5, 0, 0], ["Ga", "2c", 0.5, 0, 0.5], ["Ga", "4i", 0, 0.1626, 0], ["Ga", "4j", 0, 0.1666, 0.5]], "relaxed_in": "r²SCAN", "starting_structure": "a calculated one from the Alexandria database"}, "ground_state": {"method": "r²SCAN", "program": "dft", "energy_above_hull_meV_per_atom": 35, "magnetic_order": "none"}, "notes_on_the_results": {"notes": ["The free electrons' plasma energy is 3.30 eV (3.1 along a, 3.4 along b and 3.5 along c). The plasmon is given for light polarised along c, where the crystal conducts best. That polarisation's ε₁ first rises through zero at 0.57 eV, but with an ε₂ of 14 that is too damped to count as a plasmon. The lowest zero that is sharp, or has little loss, is the plasmon at 14.20 eV.", "Up to 8 eV, the mean ε₂ of the transitions between bands has local peaks of 43 at 1.4 eV and 12 at 5.9 eV. For light polarised along c, the ε₂ of the transitions between bands is already over 1 at 0.3 eV, the lowest energy that is looked at, so no onset is given. A clear window, in which it stays under 1 just above the plasmon, is looked for only where the plasmon lies under 5 eV.", "The absorption of a small sphere of it in water has no strong, clear peak between 0.5 and 5 eV, but rises to 57 μm² per μm³ by 5 eV. The sphere's plasmon needs ε₁ near −3.5 and a small ε₂.", "From 5.38 eV to 5.55 eV, ε₁ is negative for one polarisation and positive for another. But to count as hyperbolic it has to be larger in size than ε₂ in both, and no such range is 0.05 eV wide. Within that stretch it comes nearest at 5.52 eV, where ε is 0.31 + 9.1i along a, 0.45 + 9.2i along b and −0.09 + 9.1i along c."]}, "run_times": {"this_property": ["r²SCAN single point with independent-particle optics (12 atoms, 270 k-points, 135-point k-mesh for the optics, 169 bands, k·p interpolation between the k-points): 2.5 min on 4 vCPUs (AMD EPYC)."]}}